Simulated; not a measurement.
{"formula": "Zr2PtCu", "space_group": "P2_1/m", "property": "optical response and colour of a metal", "method": {"name": "r²SCAN", "program": "dft", "known_error": "In our tests on 21 metals, its reflectance near 633 nm missed the measured one by 4 percentage points in the median, but by 19 to 28 in copper, TiN and AuAl₂, and in an earlier test by 38 in VN."}, "notes": ["The spectrum is that of independent particles, without local fields or spin–orbit coupling. The free electrons' damping isn't calculated, but taken as 0.1 eV. The transitions between bands are smeared by 0.1 eV, and their lifetimes, which would smooth peaks and dips, are left out.", "A reflectance is a flat surface's at normal incidence, and the colour is that of its mirror reflection in daylight. They and ε are means over polarisations. The film is free-standing and has that mean ε, and the sunlight is AM1.5G. The sphere is far smaller than the wavelength, and a value for a range is a mean over photon energy. The dip is the lowest clear local minimum from 390 to 750 nm, and its place is only rough.", "r²SCAN puts the filled d bands of Cu too high, so any transitions from them begin too low, in a true metal by some tenths of an eV.", "The lowest plasmon is taken as the first energy at which ε₁ rises through zero with an ε₂ under 2, or under 5 if that zero is sharp. The strongest peak of energy loss can lie far higher. Over 8 eV ε₁ often grazes zero, so the plasmon can be many eV wide, and another zero could have counted. Its energy hasn't been tested against measurement."], "structure": {"cell": {"a": 5.295, "b": 4.25, "c": 6.763, "beta": 104.84}, "sites": [["Zr", "2e", 0.2238, 0.25, 0.4375], ["Zr", "2e", 0.2102, 0.25, 0.9375], ["Pt", "2e", 0.6705, 0.25, 0.2862], ["Cu", "2e", 0.6606, 0.25, 0.7931]], "relaxed_in": "r²SCAN", "starting_structure": "a calculated one from the Alexandria database"}, "values": {"unscreened_plasma_energy_of_free_electrons_eV": 2.99, "least_unscreened_plasma_energy_over_polarisations_eV": 2.73, "polarisation_of_plasmon_and_onset": "in the direction in which the crystal conducts best", "lowest_plasmon_eV": 14.96, "interband_onset_eV": null, "reflectance_percent": {"450 nm": 41, "550 nm": 51, "633 nm": 58, "650 nm": 59}, "permittivity_at_633_nm": {"ε1": -4.9, "ε2": 19}, "dip_in_reflectance": {"wavelength_nm": 460, "reflectance_percent": 41}, "interband_ε2": {"0.5 eV": 56, "0.75 eV": 51, "1 eV": 43, "1.25 eV": 32, "1.5 eV": 30, "2 eV": 18, "3 eV": 13, "5 eV": 9.0}, "plasmonic_quality_−ε1/ε2_at_633_nm": 0.26, "colour_CIELAB": {"L*": 77, "a*": 2, "b*": 10, "C*": 10}, "sunlight_absorbed_by_an_opaque_piece_percent": 43, "daylight_through_a_10_nm_film_percent": 30, "width_of_hyperbolic_range_eV": 0.0, "absorption_of_a_small_sphere_in_water_um2_per_um3": {"400 to 700 nm": 17, "700 to 1350 nm": 4.7}, "mean_interband_ε2_from_800_to_2500_nm": 42}, "ground_state": {"method": "r²SCAN", "program": "dft", "energy_above_hull_meV_per_atom": 0, "magnetic_order": "none"}, "notes_on_the_results": {"notes": ["The free electrons' plasma energy is 2.99 eV (3.3 along b, 2.9 along a and 2.7 perpendicular to the ab plane). The plasmon is given for light polarised in the direction in which the crystal conducts best. That polarisation's ε₁ first rises through zero at 0.68 eV, but with an ε₂ of 48 that is too damped to count as a plasmon. The lowest zero that is sharp, or has little loss, is the plasmon at 14.96 eV.", "For light polarised in the direction in which the crystal conducts best, the ε₂ of the transitions between bands is already over 1 at 0.3 eV, the lowest energy that is looked at, so no onset is given. A clear window, in which it stays under 1 just above the plasmon, is looked for only where the plasmon lies under 5 eV.", "At 633 nm, by axis, ε is −9.4 + 23i at 9° from c, −3.1 + 17i nearly perpendicular to the bc plane and −2.3 + 17i along b. Depending on the polarisation, the reflectance runs from 54 to 64%, a contrast of 10 points.", "The absorption of a small sphere of it in water has no strong, clear peak between 0.5 and 5 eV, but rises to 55 μm² per μm³ by 5 eV. The sphere's plasmon needs ε₁ near −3.5 and a small ε₂.", "From 3.66 eV to 5.24 eV, ε₁ is negative for one polarisation and positive for another, and that is the widest of several such stretches. But to count as hyperbolic it has to be larger in size than ε₂ in both, and no such range is 0.05 eV wide. Within that stretch it comes nearest at 4.12 eV, where ε is −1.7 + 12i along b and 2.0 + 12i at 27° from a."]}, "run_times": {"this_property": ["r²SCAN single point with independent-particle optics (8 atoms, 420 k-points, 210-point k-mesh for the optics, 136 bands, k·p interpolation between the k-points): 2.0 min on 4 vCPUs (AMD EPYC)."]}}